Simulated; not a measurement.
{"formula": "K3BiBr6", "space_group": "P2_1/c", "property": "effective masses", "method": {"name": "r²SCAN+rVV10 without spin–orbit coupling or phonons, as the bare bands' conductivity masses, averaged over each edge's carriers at 300 K", "program": "The DFT code and BoltzTraP2 26.3.1"}, "notes": ["A carrier's mass is the harmonic mean over directions.", "The distance to the next band is the least at one k-point, among the states within 0.1 eV of the edge.", "Spin–orbit coupling on its heavy atoms can change the masses markedly.", "Spin–orbit coupling splits a degenerate valence top, and can make the holes' density-of-states mass lighter.", "Coordinates of k are in the reciprocal axes of the conventional cell.", "The remaining notes are on the crystal's structure and ground state.", "Without spin–orbit coupling, the gap in r²SCAN+rVV10 of a compound of Pb, Bi or Po can be far wider than the real one, as it is in PbTe and Bi₂Te₃.", "With spin–orbit coupling a gap in r²SCAN+rVV10 is usually too narrow, so it needn't be nearer the real one than the gap without."], "caution": "Some of these results are doubtful; see the notes after them.", "structure": {"cell": {"a": 7.556, "b": 8.419, "c": 13.155, "beta": 122.73}, "sites": [["K", "2a", 0, 0, 0], ["K", "4e", 0.204, 0.0971, 0.7451], ["Bi", "2d", 0.5, 0, 0.5], ["Br", "4e", 0.1279, 0.1705, 0.4397], ["Br", "4e", 0.2687, 0.707, 0.4244], ["Br", "4e", 0.4095, 0.0576, 0.2621]], "relaxed_in": "r²SCAN+rVV10", "starting_structure": "a calculated one from the Open Quantum Materials Database"}, "values": {"electron_mass_mₑ": 2.1, "electron_masses_by_direction_mₑ": {"along b": 1.1, "at 2° from a": 2.7, "at 2° from the normal to the ab plane": 6.0}, "electron_density_of_states_mass_mₑ": 2.6, "effective_density_of_conduction_states_at_300_K_per_cm3": 1e+20, "conduction_bottom_at": "zone-boundary point k = (0.5, 0, 0)", "distance_to_the_next_conduction_band_eV": 0.0, "hole_mass_mₑ": 4.9, "hole_masses_by_direction_mₑ": {"at 5° from the normal to the ab plane": 2.8, "at 5° from a": 6.2, "along b": 11}, "hole_density_of_states_mass_mₑ": 6.7, "effective_density_of_valence_states_at_300_K_per_cm3": 4.4e+20, "valence_top_at": "zone-boundary point k = (0, 0.5, 0.5)", "distance_to_the_next_valence_band_eV": 0.0}, "ground_state": {"method": "r²SCAN+rVV10", "program": "dft", "energy_above_hull_meV_per_atom": 17, "magnetic_order": "none"}, "notes_on_the_results": {"notes": ["Two bands meet at the valence top, to within 5 meV."], "on_the_method": {"known_error": "We have no test on bands as narrow as its holes', whose masses depend strongly on the functional, and whose real carriers often hop as small polarons."}}, "run_times": {"this_property": ["r²SCAN+rVV10 single point with band energies, 5 runs (20 atoms, 18 k-points): from 21 s (bands at 262 k-points) to 83 s (bands at 320 k-points) on 16 vCPUs, summing to 3.6 min.", "BoltzTraP2, band interpolation and Boltzmann transport (20 atoms, 12 bands, 438 irreducible k-points): 4 s on 4 vCPUs (AMD EPYC).", "Together these used 58 vCPU-minutes."]}}